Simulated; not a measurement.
{"formula": "C12H22O4Pb", "space_group": "P-1", "property": "Bader charges", "method": {"name": "r²SCAN+rVV10, with Bader's analysis of the density", "program": "our DFT code", "known_error": "In our tests on over 100 crystals, our DFT code's and VASP's mean charges of an element differed by 0.01 e in the median, and by about 0.3 e at most, in perchlorates, where our DFT code's match a calculation with all the electrons."}, "notes": ["Sites are numbered by element in the order of the structure's list, and are given only where an element's atoms differ by 0.05 e or more.", "A Bader charge is not an oxidation state: in a salt it's usually smaller, and in an alloy it also counts how the atoms share the space.", "Our own script averages the atoms' charges, and gives any maximum of the density on a bond between two like atoms of a non-metal or metalloid to those atoms.", "The values leave out spin–orbit coupling.", "The remaining notes are on the crystal's structure and ground state.", "The gap in r²SCAN+rVV10 is typically 20 to 30% too narrow, by our tests.", "With spin–orbit coupling a gap in r²SCAN+rVV10 is usually too narrow, so it needn't be nearer the real one than the gap without."], "structure": {"cell": {"a": 4.591, "b": 7.131, "c": 20.38, "alpha": 86.55, "beta": 85.18, "gamma": 89.7}, "sites": [["Pb", "2i", 0.2207, 0.2521, 0.4647], ["H", "2i", 0.05, 0.4367, 0.2256], ["H", "2i", 0.0311, 0.3067, -0.0074], ["H", "2i", 0.111, 0.4504, 0.099], ["H", "2i", 0.1867, 0.8708, 0.9638], ["H", "2i", 0.1269, 0.6909, 0.301], ["H", "2i", 0.1873, 0.208, 0.2261], ["H", "2i", 0.1577, 0.7205, 0.1744], ["H", "2i", 0.2302, 0.8895, 0.8371], ["H", "2i", 0.2343, 0.2175, 0.0999], ["H", "2i", 0.2808, 0.9114, 0.7123], ["H", "2i", 0.2473, 0.9256, 0.2993], ["H", "2i", 0.3073, 0.6355, 0.9659], ["H", "2i", 0.2421, 0.1537, 0.8908], ["H", "2i", 0.2935, 0.9493, 0.1742], ["H", "2i", 0.2844, 0.1714, 0.7651], ["H", "2i", 0.3611, 0.6588, 0.8387], ["H", "2i", 0.3376, 0.1679, 0.6369], ["H", "2i", 0.4228, 0.6867, 0.7127], ["H", "2i", 0.4436, 0.8158, 0.0666], ["H", "2i", 0.3946, 0.379, 0.8929], ["H", "2i", 0.4306, 0.4094, 0.6392], ["H", "2i", 0.4222, 0.4, 0.7645], ["C", "2i", 0.0155, 0.7107, 0.7749], ["C", "2i", 0.0366, 0.3043, 0.0994], ["C", "2i", 0.0864, 0.736, 0.6494], ["C", "2i", 0.1141, 0.7252, 0.963], ["C", "2i", 0.16, 0.7425, 0.8378], ["C", "2i", 0.216, 0.7635, 0.7135], ["C", "2i", 0.2774, 0.7514, 0.4224], ["C", "2i", 0.3221, 0.7794, 0.2991], ["C", "2i", 0.3602, 0.8015, 0.1737], ["C", "2i", 0.4485, 0.2302, 0.8894], ["C", "2i", 0.4816, 0.7331, 0.3611], ["C", "2i", 0.5121, 0.7481, 0.2358], ["O", "2i", 0.1721, 0.9099, 0.4348], ["O", "2i", 0.1705, 0.3269, 0.3495], ["O", "2i", 0.2106, 0.6066, 0.4602], ["O", "2i", 0.2324, 0.7796, 0.5949]], "relaxed_in": "r²SCAN+rVV10", "starting_structure": "a measured one from the Crystallography Open Database"}, "values": {"mean_charges_e": {"Pb": 1.51, "H": 0.01, "C": 0.29, "O": -1.27}, "charges_of_unlike_sites_e": {"H1": 0.0, "H2": 0.01, "H3": -0.01, "H4": 0.0, "H5": 0.01, "H6": 0.0, "H7": -0.01, "H8": -0.01, "H9": -0.01, "H10": 0.03, "H11": 0.01, "H12": 0.0, "H13": 0.0, "H14": -0.01, "H15": -0.02, "H16": -0.01, "H17": 0.04, "H18": 0.09, "H19": 0.01, "H20": 0.0, "H21": 0.03, "H22": 0.0, "C1": 0.04, "C2": 0.04, "C3": 1.66, "C4": -0.01, "C5": 0.03, "C6": -0.02, "C7": 1.67, "C8": 0.03, "C9": 0.03, "C10": -0.02, "C11": 0.0, "C12": 0.03}, "mean_basin_volumes_Å3": {"Pb": 23.0, "H": 6.7, "C": 8.0, "O": 15.8}}, "ground_state": {"method": "r²SCAN+rVV10", "program": "our DFT code", "energy_above_hull_meV_per_atom": 56, "magnetic_order": "none"}, "run_times": {"this_property": ["Our DFT code, r²SCAN+rVV10 single point with Bader charges (78 atoms, 64 k-points): 57 s on 16 vCPUs (AMD EPYC)."]}}